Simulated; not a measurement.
{"formula": "Y4GeSbSe2", "space_group": "P2/m", "property": "orbital make-up of the electronic states", "method": {"name": "r²SCAN+rVV10, with Löwdin's projections of the states", "program": "our DFT code", "known_error": "In our tests on 61 crystals, our DFT code and VASP agreed within 0.05 eV on a centre and 1 point on a share nine times in ten, but another choice of orbitals often changes a share by 10 to 60% of itself, and typically moves a centre by 0.1 eV, or by 0.3 for an early metal's d and 0.7 for a metal's p."}, "notes": ["Our DFT code projects the states on free atoms' orbitals, made orthogonal by Löwdin's method, and our own script averages over energy, so counts and shares are approximate.", "A shell's centre is the mean energy of the middle 80% of its filled states, over all its element's atoms, and its marks are the means around their 10% and 90% points. Its count includes its share of the bonds, so a formally empty shell has one too.", "Energies are from the Fermi level, and states are counted down to −17 eV. A shell may have gaps between its marks, so its centre is a mean and needn't be a level. Weight in a distant band can pull a mark far out, and the centre too.", "Densities of states are of both spins, and are converged to about 5%, except beside narrow peaks and in dips. Those at the Fermi level are averaged over about 0.1 eV, so beside a steep edge they take in its tail.", "The rest of the states lies in shells that aren't named, such as most elements' outer s, or in no orbital, as between the atoms. Most metals' empty p shells aren't projected on, so their neighbours' counts and shares take in part of that weight.", "The d shell of Y is wide enough to take in part of the neighbours' states, so its weight in the filled states and at the Fermi level can be too high.", "These states are calculated without spin–orbit coupling, which would split Sb 5p and Se 4p."], "values": {"filled_shells": {"Y 4d": {"electrons_per_atom": 2.0, "centre_eV": null, "lower_mark_eV": null, "upper_mark_eV": -0.8}, "Ge 4s": {"electrons_per_atom": 1.4, "centre_eV": -8.36, "lower_mark_eV": -8.6, "upper_mark_eV": -7.4}, "Ge 4p": {"electrons_per_atom": 3.3, "centre_eV": -1.92, "lower_mark_eV": -3.5, "upper_mark_eV": -1.2}, "Sb 5s": {"electrons_per_atom": 1.5, "centre_eV": -9.89, "lower_mark_eV": -10.1, "upper_mark_eV": -8.9}, "Sb 5p": {"electrons_per_atom": 3.9, "centre_eV": -2.87, "lower_mark_eV": -4.3, "upper_mark_eV": -1.7}, "Se 4p": {"electrons_per_atom": 4.7, "centre_eV": -4.71, "lower_mark_eV": -5.6, "upper_mark_eV": -3.3}}, "states_at_the_fermi_level_per_eV_per_atom": 0.23, "mean_states_per_eV_per_atom_in_ranges_from_the_fermi_level": {"−1.5 to 0 eV": 0.24, "−0.3 to 0 eV": 0.2, "0 to 0.3 eV": 0.31, "0 to 1.5 eV": 0.46}, "shares_at_the_fermi_level_percent": {"Y 4d": 80, "Se 4p": 5, "Ge 4p": 5, "Sb 5p": 4, "the rest": 5}, "states_at_the_fermi_level_per_eV_per_atom_of_its_element": {"Y 4d": 0.36, "Ge 4s": 0.002, "Ge 4p": 0.09, "Sb 5s": 0.002, "Sb 5p": 0.077, "Se 4p": 0.048}}, "structure": {"cell": {"a": 7.208, "b": 4.172, "c": 7.263, "beta": 109.41}, "sites": [["Y", "2m", 0.2485, 0, 0.7622], ["Y", "2n", 0.2412, 0.5, 0.2361], ["Ge", "1a", 0, 0, 0], ["Sb", "1f", 0, 0.5, 0.5], ["Se", "1e", 0.5, 0.5, 0], ["Se", "1g", 0.5, 0, 0.5]], "relaxed_in": "r²SCAN+rVV10", "starting_structure": "a calculated one from the Alexandria database"}, "ground_state": {"method": "r²SCAN+rVV10", "program": "our DFT code", "energy_above_hull_meV_per_atom": 35, "magnetic_order": "none"}, "notes_on_the_results": {"notes": ["Part of Y 4d lies far down, among the s bands, which pull its lower mark down to −8.8 eV, and can pull its centre too, which comes out at −3.27 eV, so neither is given as a value.", "Within 1.5 eV of the Fermi level the density of states, per eV and atom and averaged over about 0.1 eV, is highest (0.76) at the upper end of that range. Within 1.5 eV of the Fermi level it is lowest (0.096) at −0.75 eV."]}, "run_times": {"this_property": ["Our DFT code, r²SCAN+rVV10 single point with density of states (8 atoms, 270 k-points, 1,600-point k-mesh for the density of states): 35 s on 16 vCPUs (AMD EPYC)."]}}